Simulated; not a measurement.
{"material": "an amorphous solid of 5.0% Ga, 25.0% Ge, 70.0% Se by atoms", "nominal_atomic_percent": {"Ga": 5.0, "Ge": 25.0, "Se": 70.0}, "how_its_cells_were_made": "A learned potential (a NEP) cooled 6 melts of about 100 atoms (starting temperature 1200 K) at 0.7 K/ps, under 0.3 GPa, and another, PET-MAD, annealed them. VASP, in r²SCAN+rVV10 without spin, then relaxed each glass's atoms and volume at 0 K. The melts were cooled under a load, which was chosen to bring six trial glasses near their measured densities. So fast a quench leaves more disorder than a real glass has, and the composition may really crystallise or unmix.", "cell": "Number 1 of 6. One cell's values scatter about the glass's.", "atoms_in_the_cell": {"Ga": 4, "Ge": 25, "Se": 69}, "structure": {"method": "A learned potential's quench, last relaxed in r²SCAN+rVV10 by our DFT code.", "cubic_cell_side_angstrom": 14.645, "positions_angstrom": {"Ga": [[4.99, 6.44, 3.56], [14.23, 9.02, 6.0], [6.21, 9.67, 4.21], [12.22, 8.57, 3.05]], "Ge": [[3.57, 7.32, 10.44], [7.52, 14.15, 14.1], [1.53, 11.96, 4.84], [8.99, 1.84, 7.53], [6.02, 8.46, 12.68], [1.63, 12.19, 1.79], [11.43, 8.48, 12.9], [3.19, 3.69, 1.44], [6.8, 7.95, 0.98], [11.01, 9.84, 7.41], [3.99, 10.92, 10.95], [11.04, 4.11, 8.91], [14.26, 13.01, 10.24], [1.97, 11.38, 7.94], [4.08, 4.13, 6.43], [9.23, 8.74, 3.59], [1.44, 12.41, 13.37], [5.68, 1.22, 7.42], [12.29, 0.91, 8.65], [13.32, 6.09, 13.46], [10.7, 0.4, 0.11], [14.16, 3.78, 1.41], [5.09, 1.28, 14.26], [1.71, 6.26, 8.22], [12.43, 6.55, 8.0]], "Se": [[10.41, 7.01, 2.6], [14.46, 7.82, 8.25], [12.63, 4.36, 7.12], [7.75, 8.2, 5.34], [1.55, 14.09, 0.38], [3.54, 7.76, 8.11], [0.56, 10.89, 9.74], [11.11, 1.14, 6.61], [7.42, 1.54, 5.83], [13.85, 12.49, 12.53], [14.52, 1.62, 8.31], [3.32, 4.24, 13.77], [1.04, 0.25, 9.89], [2.68, 9.09, 11.74], [11.3, 10.14, 14.56], [6.25, 10.58, 11.58], [8.38, 12.22, 5.67], [4.25, 11.34, 8.62], [10.9, 2.72, 14.08], [6.11, 11.78, 5.36], [10.02, 9.29, 11.15], [8.72, 12.53, 12.85], [2.89, 5.35, 3.01], [14.55, 6.02, 0.87], [4.91, 3.22, 8.47], [12.27, 3.56, 2.8], [14.43, 11.79, 3.29], [12.39, 1.25, 3.28], [10.87, 10.33, 4.06], [1.93, 10.54, 0.11], [6.85, 5.93, 2.1], [5.67, 5.69, 5.76], [14.09, 7.58, 4.21], [8.83, 14.58, 1.42], [8.91, 4.17, 7.96], [11.0, 6.24, 13.71], [6.44, 14.23, 8.93], [5.01, 2.22, 1.79], [1.16, 13.28, 6.77], [1.96, 5.57, 10.49], [5.68, 6.66, 11.17], [13.72, 8.07, 12.24], [7.13, 1.59, 13.04], [1.71, 4.66, 6.56], [11.8, 9.92, 9.71], [12.75, 0.06, 1.28], [7.65, 9.92, 2.1], [3.19, 2.03, 13.01], [13.3, 2.57, 13.91], [13.93, 4.09, 12.25], [11.56, 6.05, 10.13], [5.33, 13.57, 0.06], [10.8, 7.6, 6.65], [8.43, 0.73, 9.58], [3.74, 2.38, 4.82], [3.33, 12.55, 3.42], [4.21, 8.7, 3.44], [12.13, 13.29, 9.27], [11.2, 2.19, 10.32], [3.08, 12.98, 11.75], [8.11, 7.87, 13.61], [1.25, 2.34, 1.96], [13.0, 10.92, 6.69], [10.53, 14.0, 12.6], [1.99, 9.86, 6.02], [13.23, 9.5, 1.06], [3.81, 0.48, 6.2], [9.17, 11.35, 7.71], [4.72, 8.53, 0.01]]}}, "density": {"method": "The volume that VASP's r²SCAN+rVV10 gave after the learned potential's quench.", "known_error": "It was about 4% under the measured density in 32 chalcogenide glasses and films.", "g_per_cm3": 3.99}, "thermal_conductivity": {"method": "Calculated by the harmonic theory of Allen and Feldman, in r²SCAN+rVV10 without spin, by our plane-wave PAW DFT code. That relaxed the cell's atoms again at its volume, to 0.003 eV/Å, and found its force constants by perturbation theory, at 420 eV and Γ. They were interpolated to 4×4×4 wavevectors, with the long-ranged forces of the Born charges. A mode's diffusivity sums its couplings to the others by the heat flux, and we gave that sum's delta function a Gaussian's standard deviation of 0.41 meV, which is four spacings of the lower half of the modes. The modes have Bose–Einstein statistics, and the structure is frozen at every temperature. Anharmonicity, the long free paths of sound waves, any electrons' heat and a film's interfaces are left out.", "known_error": "It usually reads low, and it failed its check on changes. For about 35 chalcogenide glasses and films at room temperature, it gave a median of about 0.75 of the measured value, and 0.6 to 1.15 for eight in ten. Most bulk selenides read about 0.7, as did Ge₂Sb₂Te₅, the best-measured film, while one laboratory's films and two Te-rich glasses mostly read high. It followed the changes among bulk Ge–Ga–Se glasses, but among like tellurides it did worse than assuming none. Other temperatures are unchecked, and many such glasses soften or crystallise below 600 K.", "cautions": ["Some of these results are doubtful; see the notes after them."], "at_300_k_w_per_m_k": 0.145, "along_x_y_and_z_at_300_k_w_per_m_k": [0.139, 0.11, 0.186], "by_temperature_w_per_m_k": {"100 K": 0.126, "150 K": 0.136, "200 K": 0.141, "250 K": 0.144, "300 K": 0.145, "400 K": 0.147, "500 K": 0.147, "600 K": 0.148}, "notes_on_the_results": {"cautions": ["In this cell, some interpolated modes away from Γ are imaginary, and are left out."]}}, "dielectric_response": {"method": "Perturbation theory in r²SCAN+rVV10 by our DFT code, on one shifted k-point, with the ions' part from the harmonic modes at Γ. One soft mode can dominate that part in a cell.", "known_error": "These weren't checked against measurements, and defect levels in a quenched cell's gap can inflate them. In 99 chalcogenide cells the electronic constant was a median 6% above that of a method in VASP, and the static one 9%.", "electronic_dielectric_constant": 5.76, "static_dielectric_constant": 7.88, "mean_born_charges_e": {"Ga": 2.23, "Ge": 2.32, "Se": -0.97}}, "run_times": ["r²SCAN+rVV10 relaxation, perturbation theory with a field and Allen–Feldman sums in our DFT code (98 atoms): 3,466 s on 16 vCPUs (AMD EPYC)."]}